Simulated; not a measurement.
{"formula": "Bi4CdS7", "space_group": "Cm", "property": "spin–orbit splittings at the band edges", "method": {"name": "r²SCAN with spin–orbit coupling", "program": "dft", "known_error": "In our tests on 11 semiconductors with no atom heavier than tellurium, r²SCAN's split-off energies were typically 5% under the measured ones (in Carrier and Wei, arXiv:cond-mat/0403409), while its gaps are usually too narrow, and its spin splittings have had only one test against measurement (Sakano et al., arXiv:1205.3005)."}, "notes": ["The bands, and so the gap, were made self-consistent with spin–orbit coupling, with no atom moved.", "Coordinates of k are in the reciprocal axes of the conventional cell.", "The remaining notes are on the crystal's structure and ground state.", "Without spin–orbit coupling, the gap in r²SCAN+rVV10 of a compound of Pb, Bi or Po can be far wider than the real one, as it is in PbTe and Bi₂Te₃.", "With spin–orbit coupling a gap in r²SCAN+rVV10 is usually too narrow, so it needn't be nearer the real one than the gap without."], "values": {"r²SCAN_gap_without_the_coupling_eV": 1.43, "r²SCAN_gap_with_the_coupling_eV": 0.67, "valence_top_at": "near k = (0, 0.25, 0.5)", "conduction_bottom_at": "near k = (1, 0, −0.38)", "valence_spin_splitting_meV": 14, "conduction_spin_splitting_meV": 71, "conduction_spin_splitting_coefficient_α_eV_Å": 0.77}, "structure": {"cell": {"a": 13.098, "b": 3.982, "c": 11.919, "beta": 105.36}, "sites": [["Bi", "2a", 0, 0, 0], ["Bi", "2a", 0.1424, 0, 0.4301], ["Bi", "2a", 0.3084, 0, 0.1533], ["Bi", "2a", 0.6599, 0, 0.7474], ["Cd", "2a", 0.894, 0, 0.5678], ["S", "2a", 0.0261, 0, 0.7715], ["S", "2a", 0.2746, 0, 0.6399], ["S", "2a", 0.3455, 0, 0.9448], ["S", "2a", 0.531, 0, 0.5316], ["S", "2a", 0.6598, 0, 0.0376], ["S", "2a", 0.7612, 0, 0.3671], ["S", "2a", 0.9605, 0, 0.2133]], "relaxed_in": "r²SCAN+rVV10", "starting_structure": "a calculated one from the Alexandria database"}, "ground_state": {"method": "r²SCAN+rVV10", "program": "dft", "energy_above_hull_meV_per_atom": 15, "magnetic_order": "none"}, "notes_on_the_results": {"notes": ["Without the coupling, neither edge is a threefold level that lies clear of the other bands, so no split-off energy is given.", "Spins at the valence edge: the band's two branches lie 14 meV apart, with their spins roughly along [2 0 3]. The edge is a valley away from the k-points at which time reversal makes them meet, so it has no linear coefficient. Of such points the band comes nearest to the edge at the zone-boundary point k = (1, 0, −0.5), 27 meV lower, near which its branches part by 2αk, with α of 0.10 eV Å roughly across [1 0 1] and next to nothing along it.", "Spins at the conduction edge: the band's two branches lie 71 meV apart. The edge lies 0.068 Å⁻¹ from the zone-boundary point k = (1, 0, −0.5), where time reversal makes them meet, and 22 meV lower than the band there. Near that point they part by 2αk, with a linear coefficient α of 0.77 eV Å along [0 1 0], 0.69 roughly along [1 0 −3], and next to nothing at right angles to both. The edge's offset is partly in a direction with less splitting, and parts the levels only as 0.055 Å⁻¹ would at the largest α. The spins keep mostly to one axis, along [0 1 0]. Their component along it makes up 99% of their squared length, with each direction of k weighted by its splitting squared. But the spin–orbit field that splits the branches keeps less to one axis than the spins do, since they follow it more fully along some axes than along others. The field's share, which is the largest α² over the sum of α² along α's three principal axes, is 55%, and counts as the overall share. Rashba's pattern makes up 58% of the spins' squared length, with the same weights."]}, "run_times": {"this_property": ["r²SCAN single point, 2 runs (12 atoms): 10 s (36 k-points) and 24 s (120 k-points) on 4 vCPUs (Intel Xeon).", "r²SCAN single point with band energies (12 atoms, 36 k-points, bands at 98 k-points): 17 s on 16 vCPUs (Intel Xeon).", "r²SCAN single point with band energies, 2 runs (12 atoms, 36 k-points): 22 s (bands at 15 k-points) and 29 s (bands at 31 k-points) on 4 vCPUs (Intel Xeon).", "r²SCAN+SOC single point with band energies (12 atoms, 36 k-points, with a search for the band edges over many further k-points): 60 s on 16 vCPUs (Intel Xeon).", "Together these used 26 vCPU-minutes."]}}